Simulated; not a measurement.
{"formula": "Ba2OSe", "space_group": "P4/nmm", "property": "lattice thermal conductivity", "of": {"temperature_K": 600}, "method": {"name": "the phonons' Boltzmann equation by relaxation times, with three-phonon and isotope scattering, and wave-like tunnelling between branches, on forces from r²SCAN+rVV10", "program": "The DFT code and phono3py 4.13, with our own scripts for the force constants", "known_error": "In our tests near 300 K, some in PBEsol, crystals that were too anharmonic for this method or had imaginary modes came out at 0.3 to 4 times the measured value."}, "notes": ["The crystal is taken as perfectly ordered, and any mixing of its elements on one kind of site, as in a solid solution, would usually lower the conductivity, and greatly if their masses differ widely.", "An element's sites are numbered in the order in which the structure lists them.", "Wavevectors q are in the reciprocal axes of the conventional cell.", "The remaining notes are on the crystal's structure and ground state.", "The gap in r²SCAN+rVV10 is typically 20 to 30% too narrow, by our tests."], "caution": "Some of these results are doubtful; see the notes after them.", "values": {"conductivity_W_per_m_K": null}, "structure": {"origin_choice": 2, "cell": {"a": 4.903, "c": 9.677}, "sites": [["Ba", "2a", 0.75, 0.25, 0], ["Ba", "2c", 0.25, 0.25, 0.3445], ["O", "2c", 0.25, 0.25, 0.0948], ["Se", "2c", 0.25, 0.25, 0.6996]], "relaxed_in": "r²SCAN+rVV10", "starting_structure": "a calculated one from the Alexandria database"}, "ground_state": {"method": "r²SCAN+rVV10", "program": "dft", "energy_above_hull_meV_per_atom": 29, "magnetic_order": "none"}, "notes_on_the_results": {"notes": ["The conductivity isn't settled, since the fitted force constants give imaginary phonons, among them a long sound wave of 7i cm⁻¹ at q = (1/11, 1/11, 0) (in the Brillouin zone of P4/nmm), moving the atoms mostly perpendicular to c, with 78% of its kinetic energy on Ba (42% on Ba1 and 36% on Ba2) and 19% on Se, which may be the fit's error or a real instability.", "With the imaginary modes simply left out, phono3py gives 1.1 W/(m K) at 600 K, as a mean over directions, with principal values from 1.0 to 1.2. That is by relaxation times and tunnelling, and without four-phonon scattering. It may be far off, and counts as no value. In our test in DFT, five real crystals with modes of up to 110i cm⁻¹ came out at 0.3 to 1.9 times their measured conductivities.", "Its harmonic spectrum, by frozen waves, leaves it unsettled whether any mode is imaginary. The lowest came out at 7i cm⁻¹ at q = (1/8, 1/8, 0)."]}, "run_times": {"this_property": ["Drawing of randomly displaced supercells: 1 s on 4 vCPUs (AMD EPYC).", "r²SCAN+rVV10 single point, 28 runs: from 14 s (24 atoms, 6 k-points) to 21 s (40 atoms, 3 k-points) on 4 vCPUs (AMD EPYC), summing to 8.8 min.", "r²SCAN+rVV10 single point, 66 runs: from 7 s (32 atoms, 6 k-points) to 17 s (40 atoms, 6 k-points) on 16 vCPUs, summing to 12 min.", "r²SCAN DFPT permittivity and Born charges with their ground state (8 atoms, 64 k-points, further k-points of its own for the field's response): 23 s on 4 vCPUs (AMD EPYC).", "phono3py, harmonic phonons, after a fit of force constants to given forces (8 atoms, 1,183 q-points): 12 s on 16 vCPUs (AMD EPYC).", "phono3py, phonon Boltzmann transport by relaxation times with three-phonon scattering, after a fit of force constants to given forces (8 atoms, 1,183 q-points): 59 s on 16 vCPUs (AMD EPYC).", "Together these used 4.2 vCPU-hours."]}}